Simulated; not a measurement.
{"formula": "BaPdZrTe3", "space_group": "P2_1/m", "property": "band gap", "method": {"name": "HSE06, without phonons or spin–orbit coupling, but for the values that name the coupling", "program": "dft", "known_error": "In our tests HSE06 closed several narrow gaps, of up to 0.3 eV, and an optical one of 0.75 eV. A zero can also be false where the real crystal has a lower symmetry."}, "notes": ["The calculation keeps the crystal's symmetry, so it could miss a gap that needs orbitals or charges to order, or atoms to pair."], "caution": "The crystal's structure or ground state is in some doubt; see the notes after the results.", "structure": {"cell": {"a": 8.319, "b": 4.221, "c": 10.61, "beta": 109.51}, "sites": [["Ba", "2e", 0.2398, 0.25, 0.2029], ["Pd", "2e", 0.415, 0.25, 0.886], ["Zr", "2e", 0.7886, 0.25, 0.3207], ["Te", "2e", 0.4288, 0.25, 0.6381], ["Te", "2e", 0.7629, 0.25, 0.0523], ["Te", "2e", 0.9413, 0.25, 0.6242]], "relaxed_in": "r²SCAN+rVV10", "starting_structure": "a calculated one from the Alexandria database"}, "values": {"band_gap_eV": 0.0, "band_gap_with_spin_orbit_eV": 0.0}, "ground_state": {"method": "r²SCAN+rVV10", "program": "dft", "energy_above_hull_meV_per_atom": 9, "band_gap_eV": 0.0, "band_gap_with_spin_orbit_eV": 0.0, "magnetic_order": "none"}, "notes_on_the_results": {"notes": ["The valence and conduction bands overlap, by at least 0.17 eV.", "When HSE06 is made self-consistent with spin–orbit coupling, any gap is still under 0.05 eV.", "The remaining notes are on the crystal's structure and ground state.", "The ground state's bands, in r²SCAN+rVV10, touch or overlap only slightly, and that functional can close a real gap."]}, "run_times": {"this_property": ["HSE06 single point with band energies (12 atoms, 50 k-points, bands at 6 k-points): 37 s on 16 vCPUs (AMD EPYC).", "HSE06 single point (12 atoms, 50 k-points): 28 s on 16 vCPUs (AMD EPYC).", "HSE06+SOC single point with band energies (12 atoms, 50 k-points, bands at 3 k-points): 7.3 min on 16 vCPUs (AMD EPYC).", "Together these used 2.2 vCPU-hours."]}}